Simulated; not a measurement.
{"formula": "Na2MnGe2Se6", "space_group": "I4/mcm", "property": "relaxed structure and ground state", "method": {"name": "vdW-DF3-opt2", "program": "VASP 6.6.1", "in_general": "The crystal is relaxed with density functional theory in VASP, a plane-wave PAW code, using vdW-DF3-opt2, a nonlocal van der Waals functional, with spin. DFT starts from a learned potential's guess (PET-MAD or PET-OMat) where that lies near the starting structure, and from the starting structure too where the guess goes far. A few collinear magnetic orders are tried wherever a moment survives, and the relaxation keeps the starting symmetry unless such an order lowers it. All this is at 0 K, for perfectly ordered crystals, without zero-point energy, spin–orbit coupling or a Hubbard U. VASP gives the energies, forces and stresses, and our own optimiser moves the atoms and the cell, with the stress corrected for the finite cutoff.", "caveats": ["This functional's exchange is a GGA's, which makes a magnetic insulator's gap far too narrow, or closes it. In our test rev-vdW-DF2 gave NiCl₂ 1.0 eV, where HSE06 gave 4.2."]}, "notes": ["This functional's exchange is a GGA's, which makes a magnetic insulator's gap far too narrow, or closes it. In our test rev-vdW-DF2 gave NiCl₂ 1.0 eV, where HSE06 gave 4.2."], "structure": {"cell": {"a": 7.725, "c": 18.891}, "sites": [["Na", "8f", 0, 0, 0.111], ["Mn", "4b", 0, 0.5, 0.25], ["Ge", "8g", 0, 0.5, 0.0855], ["Se", "8h", 0.1676, 0.6676, 0], ["Se", "16l", 0.1737, 0.6737, 0.3391]], "relaxed_in": "vdW-DF3-opt2", "starting_structure": "a measured one from the Crystallography Open Database", "before_relaxation": {"space_group": "I4/mcm", "cell": {"a": 7.772, "c": 19.077}, "sites": [["Na", "8f", 0, 0, 0.113], ["Mn", "4b", 0, 0.5, 0.25], ["Ge", "8g", 0, 0.5, 0.0842], ["Se", "8h", 0.1624, 0.6624, 0], ["Se", "16l", 0.1705, 0.6705, 0.3423]]}}, "values": {"volume_Å3_per_atom": 25.62, "density_g_per_cm3": 4.24, "formation_energy_eV_per_atom": -0.537, "band_gap_eV": 0.92, "least_direct_gap_eV": 0.96, "magnetic_order": "antiferromagnetic", "net_spin_moment_μB_per_formula_unit": 0.0, "largest_atomic_spin_moment_μB": 4.07}, "measured": ["Measured at 153 K: a = 7.772 Å and c = 19.077 Å (Zhou et al., Journal of Materials Chemistry C, 2016; COD 7235124). The relaxed volume is 2.2% smaller. In the measured cell, the relaxed fractional coordinates put every atom within 0.07 Å of its measured place."], "notes_on_the_results": {"notes": ["Relaxed Na₂MnGe₂Se₆: space group I4/mcm, 22 atoms in the primitive cell, 25.62 Å³ per atom, 4.24 g/cm³", "Neighbours: Na has 8 Se (4 at 3.01 and 4 at 3.56 Å). Mn has 4 Se at 2.54 Å [MnSe₄ tetrahedron, angles 97 to 116°]. Ge has 4 Se (2 at 2.37 and 2 at 2.44 Å) [GeSe₄ tetrahedron, angles 97 to 113°]. Se1 has 2 Ge at 2.44 Å (83° apart) and 4 Na at 3.56 Å. Se2 has 1 Ge at 2.37 Å, 1 Mn at 2.54 Å (Ge–Se–Mn 78°) and 2 Na at 3.01 Å. The shortest Mn–Ge distance is 3.11 Å, Ge–Ge 3.23 Å and Na–Ge 3.89 Å.", "DFT ends in this structure both from the starting structure and from a learned potential's guess.", "Formation energy: −0.537 eV per atom, from bcc Na (space group Im-3m), antiferromagnetic fcc Mn (space group Fm-3m, not its usual form), Ge (space group Fd-3m) and trigonal Se (space group P3_121).", "Magnetism: antiferromagnetic, with no net moment. Spins are opposed in all of the Mn–Mn pairs at 5.46 Å and in none at 7.72 Å. The spins form alternating (100) layers, 3.9 Å apart. The moments within atomic spheres, whose radii are about 0.4 of each atom's shortest bond and so grow with it, are Mn ±4.07 μB.", "This is the lowest state found from seven collinear starts. On the structure relaxed from parallel spins, rougher runs with fewer k-points give the states these energies in meV per Mn, by the share of Mn–Mn pairs that are opposed: this order (all at 5.46 Å and none at 9.45 Å), −18.9; half at 5.46 Å and half at 9.45 Å, −16.3; none at 5.46 Å and all at 9.45 Å, −14.2; half at 5.46 Å and all at 9.45 Å, −11.4; parallel, 0. With the full k-points, and relaxed only where that promised a gain, this state lies 22 meV per Mn below parallel spins. Relaxing this order promised next to no gain, so its structure is the one to which the parallel start relaxed. The list leaves out further states, from −10.9 up.", "Band gap (vdW-DF3-opt2): 0.92 eV, indirect. The least direct gap is 0.96 eV. That is in the zone of the magnetic cell, which is twice as large as the crystal's primitive cell and folds its bands."]}, "run_times": {"this_calculation": ["VASP, vdW-DF3-opt2 single point, 15 runs (spin-polarised): from 77 s (22 atoms, 16 k-points, light settings) to 12 min (44 atoms, 16 k-points, light settings) on 32 vCPUs, summing to 74 min.", "The learned potential PET-OMat, finite-difference Hessian to precondition DFT's relaxation, 2 runs (22 atoms): 8 to 9 s each on 4 vCPUs (AMD EPYC).", "VASP, vdW-DF3-opt2 relaxation, 2 runs (22 atoms, spin-polarised, 4 steps): 4.8 min (9 k-points) and 7.3 min (16 k-points) on 32 vCPUs (AMD EPYC).", "VASP, vdW-DF3-opt2 single point with band energies (44 atoms, 16 k-points, bands at 53 k-points, spin-polarised): 57 min on 32 vCPUs (AMD EPYC).", "Together these used 76 vCPU-hours."]}}